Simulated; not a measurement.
{"series": "the reactions of one bond (at Si102–O107, one of the stack's own Si–O bonds) in a stack of Al₂O₃ on Si(001), by the reagent", "what_changes": "the reagent", "about": "These values are gathered from the members' own records, and the series may have further members that aren't given here. A pair of members is compared in the methods that have both. The methods disagree on it if two put it in opposite orders, each by more than any stated margin, and it's otherwise too close to tell if one is within that margin. Signs are counted likewise. A percentage is null where the mean size is within the margin. Agreement between methods doesn't show that they're right.", "quantities": [{"quantity": "the barrier from the start, in eV", "methods_and_checks": ["Plane-wave PAW DFT, with waves that fade out about a cutoff of 510 eV and end at 561, the one k-point (¼, ¼, ¼) and 0.01 eV of Gaussian smearing. A learned potential proposed each route, and r²SCAN and HSE06 each relaxed its ends and its elastic band, unless a member's note says otherwise. The other hybrids are single points on HSE06's path, and the other functionals on r²SCAN's. Each member has its own lowest route, so the partner atoms can differ, as well as what the series changes. A route has a start and an end. Each is this route's own local minimum, with the reactants or the products side by side, and their lowest form can lie well under it. Against 10 measured activation energies of H₂'s reaction with dangling bonds and of the H's loss, with zero-point terms, HSE06 was 0.35 eV off on average (16% of their size). That missed our marks, but beat predicting no change between like cases. The others' mean misses were: HISS 0.36 eV (17%), r²SCAN 0.39 eV (18%). At the Si and Ge of a channel, its barriers counted from H₂ in the gas were on average 0.33 eV too low (21%), and its energies to free an H atom 0.48 eV too high (18%). Some of the measured barriers count from H₂ dissolved in the oxide, which could move that first error by 0.1 eV (6%) either way. Those are all in Si, SiGe, SiC or SiO₂, and no other material's, passivant's or step's energy was checked. On Al₂O₃ on Si(001): The disorder of so small a cell leaves a built-in field of about 0.7 V/nm in the film, in HSE06, which shifts its levels with depth."], "members": [{"member": "HF", "note": "The step is Si–O + HF → Si–F + H–O.", "HSE06": 2.37, "HISS": 2.53, "r²SCAN": 2.32, "r²SCAN+rVV10": 2.32, "RPBE": 2.17}, {"member": "H₂", "note": "The step is Si–O + H₂ → Si–H + H–O.", "HSE06": 2.38, "HISS": 2.53, "r²SCAN": 2.37, "r²SCAN+rVV10": 2.38, "RPBE": 2.28}, {"member": "H₂O", "note": "The step is Si–O + H₂O → Si–OH + H–O. In HSE06 and r²SCAN the step between the relaxed ends differs from its name, as Si101–O256 also forms.", "HSE06": 2.15, "HISS": 2.28, "r²SCAN": 2.14, "r²SCAN+rVV10": 2.13, "RPBE": 2.08}], "agreement": {"margin": 0.05, "all methods": {"on_each_member's_sign": {"agree": 3, "disagree": 0}, "on_each_pair's_order": {"agree": 2, "disagree": 0, "too_close_to_tell": 1}}, "HISS against HSE06": {"on_each_member's_sign": {"agree": 3, "disagree": 0}, "on_each_pair's_order": {"agree": 2, "disagree": 0, "too_close_to_tell": 1}, "mean_difference": 0.147, "mean_absolute_difference_as_percent_of_the_mean_size": 6.4, "mean_absolute_difference_in_changes_between_members_as_percent_of_their_mean_size": 13.0}, "r²SCAN against HSE06": {"on_each_member's_sign": {"agree": 3, "disagree": 0}, "on_each_pair's_order": {"agree": 2, "disagree": 0, "too_close_to_tell": 1}, "mean_difference": -0.0233, "mean_absolute_difference_as_percent_of_the_mean_size": 1.0, "mean_absolute_difference_in_changes_between_members_as_percent_of_their_mean_size": 17.4}, "r²SCAN+rVV10 against HSE06": {"on_each_member's_sign": {"agree": 3, "disagree": 0}, "on_each_pair's_order": {"agree": 2, "disagree": 0, "too_close_to_tell": 1}, "mean_difference": -0.0233, "mean_absolute_difference_as_percent_of_the_mean_size": 1.0, "mean_absolute_difference_in_changes_between_members_as_percent_of_their_mean_size": 21.7}, "RPBE against HSE06": {"on_each_member's_sign": {"agree": 3, "disagree": 0}, "on_each_pair's_order": {"agree": 2, "disagree": 0, "too_close_to_tell": 1}, "mean_difference": -0.123, "mean_absolute_difference_as_percent_of_the_mean_size": 5.4, "mean_absolute_difference_in_changes_between_members_as_percent_of_their_mean_size": 56.5}}}, {"quantity": "the reverse barrier, in eV", "methods_and_checks": ["Plane-wave PAW DFT, with waves that fade out about a cutoff of 510 eV and end at 561, the one k-point (¼, ¼, ¼) and 0.01 eV of Gaussian smearing. A learned potential proposed each route, and r²SCAN and HSE06 each relaxed its ends and its elastic band, unless a member's note says otherwise. The other hybrids are single points on HSE06's path, and the other functionals on r²SCAN's. Each member has its own lowest route, so the partner atoms can differ, as well as what the series changes. A route has a start and an end. Each is this route's own local minimum, with the reactants or the products side by side, and their lowest form can lie well under it. Against 10 measured activation energies of H₂'s reaction with dangling bonds and of the H's loss, with zero-point terms, HSE06 was 0.35 eV off on average (16% of their size). That missed our marks, but beat predicting no change between like cases. The others' mean misses were: HISS 0.36 eV (17%), r²SCAN 0.39 eV (18%). At the Si and Ge of a channel, its barriers counted from H₂ in the gas were on average 0.33 eV too low (21%), and its energies to free an H atom 0.48 eV too high (18%). Some of the measured barriers count from H₂ dissolved in the oxide, which could move that first error by 0.1 eV (6%) either way. Those are all in Si, SiGe, SiC or SiO₂, and no other material's, passivant's or step's energy was checked. On Al₂O₃ on Si(001): The disorder of so small a cell leaves a built-in field of about 0.7 V/nm in the film, in HSE06, which shifts its levels with depth."], "members": [{"member": "HF", "note": "The step is Si–O + HF → Si–F + H–O.", "HSE06": 1.0, "HISS": 1.09, "r²SCAN": 0.97, "r²SCAN+rVV10": 0.97, "RPBE": 0.83}, {"member": "H₂", "note": "The step is Si–O + H₂ → Si–H + H–O.", "HSE06": 0.63, "HISS": 0.72, "r²SCAN": 0.53, "r²SCAN+rVV10": 0.52, "RPBE": 0.42}, {"member": "H₂O", "note": "The step is Si–O + H₂O → Si–OH + H–O. In HSE06 and r²SCAN the step between the relaxed ends differs from its name, as Si101–O256 also forms.", "HSE06": 0.94, "HISS": 1.01, "r²SCAN": 0.88, "r²SCAN+rVV10": 0.86, "RPBE": 0.76}], "agreement": {"margin": 0.05, "all methods": {"on_each_member's_sign": {"agree": 3, "disagree": 0}, "on_each_pair's_order": {"agree": 3, "disagree": 0}}, "HISS against HSE06": {"on_each_member's_sign": {"agree": 3, "disagree": 0}, "on_each_pair's_order": {"agree": 3, "disagree": 0}, "mean_difference": 0.0833, "mean_absolute_difference_as_percent_of_the_mean_size": 9.7, "mean_absolute_difference_in_changes_between_members_as_percent_of_their_mean_size": 5.4}, "r²SCAN against HSE06": {"on_each_member's_sign": {"agree": 3, "disagree": 0}, "on_each_pair's_order": {"agree": 3, "disagree": 0}, "mean_difference": -0.0633, "mean_absolute_difference_as_percent_of_the_mean_size": 7.4, "mean_absolute_difference_in_changes_between_members_as_percent_of_their_mean_size": 18.9}, "r²SCAN+rVV10 against HSE06": {"on_each_member's_sign": {"agree": 3, "disagree": 0}, "on_each_pair's_order": {"agree": 3, "disagree": 0}, "mean_difference": -0.0733, "mean_absolute_difference_as_percent_of_the_mean_size": 8.6, "mean_absolute_difference_in_changes_between_members_as_percent_of_their_mean_size": 21.6}, "RPBE against HSE06": {"on_each_member's_sign": {"agree": 3, "disagree": 0}, "on_each_pair's_order": {"agree": 3, "disagree": 0}, "mean_difference": -0.187, "mean_absolute_difference_as_percent_of_the_mean_size": 21.8, "mean_absolute_difference_in_changes_between_members_as_percent_of_their_mean_size": 10.8}}}, {"quantity": "the reaction energy, in eV", "methods_and_checks": ["Plane-wave PAW DFT, with waves that fade out about a cutoff of 510 eV and end at 561, the one k-point (¼, ¼, ¼) and 0.01 eV of Gaussian smearing. A learned potential proposed each route, and r²SCAN and HSE06 each relaxed its ends and its elastic band, unless a member's note says otherwise. The other hybrids are single points on HSE06's path, and the other functionals on r²SCAN's. Each member has its own lowest route, so the partner atoms can differ, as well as what the series changes. A route has a start and an end. Each is this route's own local minimum, with the reactants or the products side by side, and their lowest form can lie well under it. Against 10 measured activation energies of H₂'s reaction with dangling bonds and of the H's loss, with zero-point terms, HSE06 was 0.35 eV off on average (16% of their size). That missed our marks, but beat predicting no change between like cases. The others' mean misses were: HISS 0.36 eV (17%), r²SCAN 0.39 eV (18%). At the Si and Ge of a channel, its barriers counted from H₂ in the gas were on average 0.33 eV too low (21%), and its energies to free an H atom 0.48 eV too high (18%). Some of the measured barriers count from H₂ dissolved in the oxide, which could move that first error by 0.1 eV (6%) either way. Those are all in Si, SiGe, SiC or SiO₂, and no other material's, passivant's or step's energy was checked. On Al₂O₃ on Si(001): The disorder of so small a cell leaves a built-in field of about 0.7 V/nm in the film, in HSE06, which shifts its levels with depth."], "members": [{"member": "HF", "note": "The step is Si–O + HF → Si–F + H–O.", "HSE06": 1.37, "HISS": 1.44, "r²SCAN": 1.35, "r²SCAN+rVV10": 1.35, "RPBE": 1.35}, {"member": "H₂", "note": "The step is Si–O + H₂ → Si–H + H–O.", "HSE06": 1.75, "HISS": 1.81, "r²SCAN": 1.85, "r²SCAN+rVV10": 1.85, "RPBE": 1.86}, {"member": "H₂O", "note": "The step is Si–O + H₂O → Si–OH + H–O. In HSE06 and r²SCAN the step between the relaxed ends differs from its name, as Si101–O256 also forms.", "HSE06": 1.21, "HISS": 1.27, "r²SCAN": 1.26, "r²SCAN+rVV10": 1.27, "RPBE": 1.32}], "agreement": {"margin": 0.05, "all methods": {"on_each_member's_sign": {"agree": 3, "disagree": 0}, "on_each_pair's_order": {"agree": 2, "disagree": 0, "too_close_to_tell": 1}}, "HISS against HSE06": {"on_each_member's_sign": {"agree": 3, "disagree": 0}, "on_each_pair's_order": {"agree": 3, "disagree": 0}, "mean_difference": 0.0633, "mean_absolute_difference_as_percent_of_the_mean_size": 4.4, "mean_absolute_difference_in_changes_between_members_as_percent_of_their_mean_size": 1.9}, "r²SCAN against HSE06": {"on_each_member's_sign": {"agree": 3, "disagree": 0}, "on_each_pair's_order": {"agree": 3, "disagree": 0}, "mean_difference": 0.0433, "mean_absolute_difference_as_percent_of_the_mean_size": 3.9, "mean_absolute_difference_in_changes_between_members_as_percent_of_their_mean_size": 22.2}, "r²SCAN+rVV10 against HSE06": {"on_each_member's_sign": {"agree": 3, "disagree": 0}, "on_each_pair's_order": {"agree": 3, "disagree": 0}, "mean_difference": 0.0467, "mean_absolute_difference_as_percent_of_the_mean_size": 4.2, "mean_absolute_difference_in_changes_between_members_as_percent_of_their_mean_size": 22.2}, "RPBE against HSE06": {"on_each_member's_sign": {"agree": 3, "disagree": 0}, "on_each_pair's_order": {"agree": 2, "disagree": 0, "too_close_to_tell": 1}, "mean_difference": 0.0667, "mean_absolute_difference_as_percent_of_the_mean_size": 5.5, "mean_absolute_difference_in_changes_between_members_as_percent_of_their_mean_size": 24.1}}}, {"quantity": "the top's height over the separated reactants, with the site neutral, any molecule in the gas and any carrier at the band edge of Si, in eV", "methods_and_checks": ["Plane-wave PAW DFT, with waves that fade out about a cutoff of 510 eV and end at 561, the one k-point (¼, ¼, ¼) and 0.01 eV of Gaussian smearing. A learned potential proposed each route, and r²SCAN and HSE06 each relaxed its ends and its elastic band, unless a member's note says otherwise. The other hybrids are single points on HSE06's path, and the other functionals on r²SCAN's. Each member has its own lowest route, so the partner atoms can differ, as well as what the series changes. A route has a start and an end. Each is this route's own local minimum, with the reactants or the products side by side, and their lowest form can lie well under it. Against 10 measured activation energies of H₂'s reaction with dangling bonds and of the H's loss, with zero-point terms, HSE06 was 0.35 eV off on average (16% of their size). That missed our marks, but beat predicting no change between like cases. The others' mean misses were: HISS 0.36 eV (17%), r²SCAN 0.39 eV (18%). At the Si and Ge of a channel, its barriers counted from H₂ in the gas were on average 0.33 eV too low (21%), and its energies to free an H atom 0.48 eV too high (18%). Some of the measured barriers count from H₂ dissolved in the oxide, which could move that first error by 0.1 eV (6%) either way. Those are all in Si, SiGe, SiC or SiO₂, and no other material's, passivant's or step's energy was checked. On Al₂O₃ on Si(001): The disorder of so small a cell leaves a built-in field of about 0.7 V/nm in the film, in HSE06, which shifts its levels with depth."], "members": [{"member": "HF", "note": "The step is Si–O + HF → Si–F + H–O.", "HSE06": 2.01, "HISS": 2.08, "r²SCAN": 1.74, "r²SCAN+rVV10": 1.56, "RPBE": 2.26}, {"member": "H₂", "note": "The step is Si–O + H₂ → Si–H + H–O.", "HSE06": 2.58, "HISS": 2.69, "r²SCAN": 2.5, "r²SCAN+rVV10": 2.4, "RPBE": 2.76}, {"member": "H₂O", "note": "The step is Si–O + H₂O → Si–OH + H–O. In HSE06 and r²SCAN the step between the relaxed ends differs from its name, as Si101–O256 also forms.", "HSE06": 2.12, "HISS": 2.15, "r²SCAN": 1.87, "r²SCAN+rVV10": 1.63, "RPBE": 2.59}], "agreement": {"margin": 0.05, "all methods": {"on_each_member's_sign": {"agree": 3, "disagree": 0}, "on_each_pair's_order": {"agree": 3, "disagree": 0}}, "HISS against HSE06": {"on_each_member's_sign": {"agree": 3, "disagree": 0}, "on_each_pair's_order": {"agree": 3, "disagree": 0}, "mean_difference": 0.07, "mean_absolute_difference_as_percent_of_the_mean_size": 3.1, "mean_absolute_difference_in_changes_between_members_as_percent_of_their_mean_size": 14.0}, "r²SCAN against HSE06": {"on_each_member's_sign": {"agree": 3, "disagree": 0}, "on_each_pair's_order": {"agree": 3, "disagree": 0}, "mean_difference": -0.2, "mean_absolute_difference_as_percent_of_the_mean_size": 8.9, "mean_absolute_difference_in_changes_between_members_as_percent_of_their_mean_size": 33.3}, "r²SCAN+rVV10 against HSE06": {"on_each_member's_sign": {"agree": 3, "disagree": 0}, "on_each_pair's_order": {"agree": 3, "disagree": 0}, "mean_difference": -0.373, "mean_absolute_difference_as_percent_of_the_mean_size": 16.7, "mean_absolute_difference_in_changes_between_members_as_percent_of_their_mean_size": 54.4}, "RPBE against HSE06": {"on_each_member's_sign": {"agree": 3, "disagree": 0}, "on_each_pair's_order": {"agree": 3, "disagree": 0}, "mean_difference": 0.3, "mean_absolute_difference_as_percent_of_the_mean_size": 13.4, "mean_absolute_difference_in_changes_between_members_as_percent_of_their_mean_size": 50.9}}}]}